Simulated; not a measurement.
{"formula": "FePt8Al2", "space_group": "C2/m", "property": "magnetocrystalline anisotropy and orbital moments", "method": {"name": "r²SCAN with spin–orbit coupling, in the projected form, by second variation, summed by tetrahedra", "program": "dft", "known_error": "On 20 ferromagnetic metals in our tests, given their measured structures and orders, it had the measured easy direction for 16 and the anisotropy constant within a factor of two for 10, but another order can reverse its sign. r²SCAN has no unique form for spins that can tilt. On 60 random magnets with small cells, in the DFT code but with smearing, older PAW data and coarser k-meshes, the spin–orbit part in its multicollinear form, which we trust less, differed from the projected form's by a median of 21%, and had the other sign for 6. In the projected form, second variation came within 10% of self-consistent runs for 56 of the 58 of those that had both."}, "notes": ["The anisotropy field is 2K/M, the magnetic hardness is √(K/μ₀M²), and the bound on the energy product is for a coercivity as large as that field.", "With so heavy an element, second variation can be a third off a self-consistent result.", "The anisotropy is for 0 K, and includes the dipolar energy. We haven't tested the orbital moments against measurements.", "An element's sites are numbered as they come in the structure.", "The remaining notes are on the crystal's structure and ground state.", "r²SCAN puts the magnetic metals Cr, Fe and Co too low in energy beside many of their compounds, so one that has been made can seem unstable, most of all where that element is among its competing phases.", "r²SCAN can give a metal moments that are too large, or that the real one lacks, and can choose the wrong order."], "values": {"anisotropy_constant_MJ_per_m3": 0.84, "anisotropy_energy_meV_per_magnetic_atom": 0.85, "easy_axis": "b", "hard_axis": "[−0.16 0 1]", "direction_is_clear_of_the_k_point_error": true, "anisotropy_field_T": 7.2, "magnetic_hardness_parameter": 3.49, "bound_on_the_energy_product_kJ_per_m3": 17, "spin_magnetisation_T": 0.29, "orbital_moments_μB": {"spins along b": {"Fe": 0.055, "Pt1": 0.01, "Pt2": 0.022, "Pt3": 0.011, "Pt4": 0.028}, "spins along [0.76 0 1]": {"Fe": 0.061, "Pt1": 0.015, "Pt2": 0.027, "Pt3": 0.015, "Pt4": 0.034}}}, "structure": {"cell": {"a": 13.794, "b": 3.991, "c": 6.196, "beta": 107.7}, "sites": [["Fe", "2a", 0, 0, 0], ["Pt", "4i", 0.1005, 0, 0.4603], ["Pt", "4i", 0.1768, 0, 0.9315], ["Pt", "4i", 0.3505, 0, 0.7883], ["Pt", "4i", 0.4559, 0, 0.2697], ["Al", "4i", 0.2797, 0, 0.3486]], "relaxed_in": "r²SCAN", "starting_structure": "a calculated one from the Alexandria database"}, "ground_state": {"method": "r²SCAN", "program": "dft", "energy_above_hull_meV_per_atom": 80, "magnetic_order": "ferromagnetic"}, "notes_on_the_results": {"notes": ["Spin–orbit coupling is added to the collinear state by second variation. In r²SCAN the spin moments within atomic spheres are Fe 3.45, Pt1 0.06, Pt2 0.15, Pt3 0.08, Pt4 0.14 μB.", "The easiest direction is b. Spins along [0.76 0 1] cost 0.85 meV per magnetic atom more, and along [−0.16 0 1], the hardest, 2.93. The barrier between the first two is K = 0.84 MJ/m³, to within about 0.20 from the k-points and how they are summed.", "In meV per magnetic atom, the energy along [0.76 0 1] less that along b is made of +1.24 from spin–orbit coupling in second variation with smearing, −0.41 from removing the smearing and +0.02 from the dipolar fields between the atoms (without a sample's shape). Half the change in each element's spin–orbit energy is Fe −0.09, Pt +1.16, Al +0.00. That splits what two elements cause together equally between them, and would add up to the first part if second order were exact.", "Orbital moments are means over a site's atoms, projected on orthogonalised (Löwdin) atomic orbitals, in second variation, and positive where parallel to the atom's spin.", "The dipolar part is summed over the spin density of the run without spin–orbit coupling. It leaves out each atom's field on itself, taking an atom to be all the points that lie nearest to it.", "In its projected form, r²SCAN sees the spin density only along the direction that is being tested, so a tilt of the spins away from that direction has no exchange field.", "The finest k-mesh has 7,290 points. The directions' energies are summed on it by tetrahedra, which have no smearing but converge more slowly with the k-mesh. The density, the spin and orbital moments and the elements' shares have a Gaussian smearing of 0.1 eV. The PAW data and the cutoff, of 627 eV, are the defaults of the DFT code."]}, "run_times": {"this_property": ["r²SCAN single point (11 atoms, 270 k-points, spin-polarised): 2.2 min on 8 vCPUs (Intel Xeon).", "NumPy and SciPy, dipolar sum over the spin density: 17 s on 8 vCPUs (Intel Xeon).", "r²SCAN single point with force-theorem magnetic anisotropy, continued from the converged state, 2 runs (11 atoms, 270 k-points, spin-polarised): 21 min (2,160-point k-mesh for the non-self-consistent bands) and 30 min (7,290-point k-mesh for the non-self-consistent bands) on 8 vCPUs (Intel Xeon).", "Together these used 7.2 vCPU-hours."]}}